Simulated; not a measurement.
{"formula": "C12H15NO5", "space_group": "P2_1", "property": "relaxed structure and formation energy", "method": {"name": "r²SCAN+rVV10", "program": "dft", "known_error": "On molecular and organic crystals with hydrogen in our tests, none with a Hubbard U, it put 14 formation energies 0.1 eV per atom below their measured enthalpies, and made volumes 5% too small, on average. Its competing phases and elements may have used any of our builds. Put on one zero, their energies agreed within 0.13 meV per atom in nine of ten, but about one magnetic run in fifty ended in another state."}, "notes": ["The hull is built from a list of measured and predicted phases of these elements, in the same method. Most of those were relaxed by a learned potential and then loosely by DFT, which in a few left the potential's cell as it was.", "The formation energy leaves out zero-point energy, which matters with so much hydrogen.", "The cohesive energy is relative to free atoms, and not to free molecules.", "An organic compound can lie far above the hull and still keep, since its bonds change only over high barriers.", "The groups are judged by their atoms' distances, and leave out bonds to metals.", "A label such as C1 counts that element's sites, in the structure's order.", "The formation energy is relative to graphite, H₂ molecules, O₂ molecules and N₂ molecules.", "Our list of phases has no other structure of this formula, so none was compared.", "In a crystal of molecules, the gap in r²SCAN+rVV10 was typically 35 to 45% narrower than by G₀W₀ in our tests."], "values": {"formation_energy_eV_per_atom": -0.323, "energy_above_hull_meV_per_atom": 228, "cohesive_energy_eV_per_atom": 4.76, "band_gap_eV": 2.78, "gap_is_direct": false, "least_direct_gap_eV": 2.8, "density_g_per_cm3": 1.55, "volume_Å3_per_atom": 8.25, "magnetic_order": "none", "covalent_groups_of_non_metals_per_formula_unit": {"C12H15NO5": 1}, "dimensions_of_bonding": 0, "is_polar": true, "nearest_neighbours_Å": {"H–O": 0.98, "C–H": 1.07, "C–O": 1.24, "C–N": 1.35}, "neighbours": {"C1 and C4": "1 N at 1.35 to 1.38 Å and 2 C at 1.40 to 1.49 Å", "C2 and C5": "1 H at 1.07 to 1.08 Å and 2 C at 1.39 to 1.40 Å (C–C–C 107 to 108°)", "C3 and C8": "2 H at 1.09 to 1.10 Å (107 to 109° apart), 1 O at 1.42 to 1.43 Å and 1 C at 1.49 to 1.51 Å (O–C–C 112°)", "C6 and C11": "1 H at 1.09 to 1.10 Å, 1 O at 1.42 to 1.45 Å and 2 C at 1.51 to 1.54 Å", "C7": "2 O at 1.41 and 1.42 Å and 2 C at 1.52 Å", "C9": "1 H at 1.11 Å, 1 O at 1.24 Å and 1 C at 1.41 Å (O–C–C 127°)", "C10": "2 H at 1.09 Å (109° apart), 1 N at 1.45 Å and 1 C at 1.52 Å (N–C–C 110°)", "C12": "2 H at 1.09 Å (109° apart) and 2 C at 1.52 and 1.53 Å (C–C–C 103°)", "H1, H2, H3, H4, H5, H6, H7, H8, H10, H11, H12, H14 and H15": "1 C at 1.07 to 1.11 Å", "H9": "1 O at 0.98 Å, facing 1 O at 1.76 Å (O–H···O 165°)", "H13": "1 O at 0.99 Å, facing 1 O at 1.75 Å (O–H···O 155°)", "O1 and O2": "2 C at 1.41 to 1.45 Å (108 to 112° apart)", "O3 and O5": "1 H at 0.98 to 0.99 Å and 1 C at 1.42 to 1.43 Å", "O4": "1 C at 1.24 Å", "N": "3 C (1 at 1.35, 1 at 1.38 and 1 at 1.45 Å)"}, "lowest_mixture_of_other_formulas": [{"formula": "H2O", "space_group": "R-3", "share_of_atoms": 0.364, "formation_energy_eV_per_atom": -1.067, "structure_is_from": "the Materials Project"}, {"formula": "C", "share_of_atoms": 0.348}, {"formula": "NH3·H2O", "space_group": "Pbca", "share_of_atoms": 0.212, "formation_energy_eV_per_atom": -0.675}, {"formula": "CH4", "space_group": "I-43m", "share_of_atoms": 0.076, "formation_energy_eV_per_atom": -0.258, "structure_is_from": "the Materials Project"}], "energy_above_that_mixture_meV_per_atom": 228}, "structure": {"cell": {"a": 7.05, "b": 6.796, "c": 11.498, "beta": 98.88}, "sites": [["C", "2a", 0.0809, 0.0004, 0.1474], ["C", "2a", 0.1057, 0, 0.9551], ["C", "2a", 0.1088, 0.0043, 0.2784], ["C", "2a", 0.0887, 0.491, 0.033], ["C", "2a", 0.2115, 0.0066, 0.0678], ["C", "2a", 0.1857, 0.1717, 0.5941], ["C", "2a", 0.2187, 0.4257, 0.7294], ["C", "2a", 0.2532, 0.9611, 0.5994], ["C", "2a", 0.2476, 0.493, 0.1247], ["C", "2a", 0.2703, 0.4714, 0.8597], ["C", "2a", 0.3277, 0.3188, 0.5528], ["C", "2a", 0.3842, 0.4504, 0.6608], ["H", "2a", 0.0464, 0.1823, 0.5374], ["H", "2a", 0.1595, 0.009, 0.8723], ["H", "2a", 0.1651, 0.8617, 0.3136], ["H", "2a", 0.1552, 0.8701, 0.6413], ["H", "2a", 0.2106, 0.1194, 0.3128], ["H", "2a", 0.2044, 0.4923, 0.2134], ["H", "2a", 0.2509, 0.9052, 0.5101], ["H", "2a", 0.3647, 0.0198, 0.0898], ["H", "2a", 0.3435, 0.4505, 0.4069], ["H", "2a", 0.3487, 0.611, 0.8702], ["H", "2a", 0.3612, 0.3551, 0.9035], ["H", "2a", 0.4106, 0.6029, 0.639], ["H", "2a", 0.4569, 0.9717, 0.7429], ["H", "2a", 0.4537, 0.2403, 0.5316], ["H", "2a", 0.4882, 0.8905, 0.2845], ["O", "2a", 0.0645, 0.5489, 0.6784], ["O", "2a", 0.1668, 0.2266, 0.7136], ["O", "2a", 0.2394, 0.4226, 0.4517], ["O", "2a", 0.4201, 0.4962, 0.1139], ["O", "2a", 0.4458, 0.9413, 0.6582], ["N", "2a", 0.0982, 0.4886, 0.9136]], "relaxed_in": "r²SCAN+rVV10", "before_relaxation": {"source": "a measured one from the Crystallography Open Database", "space_group": "P2_1", "cell": {"a": 7.206, "b": 7.055, "c": 11.552, "beta": 97.86}, "sites": [["C", "2a", 0.0655, 0, 0.1449], ["C", "2a", 0.0864, 0.0041, 0.9545], ["C", "2a", 0.0955, 0.0011, 0.2748], ["C", "2a", 0.1018, 0.4932, 0.0317], ["C", "2a", 0.1902, 0.0084, 0.0641], ["C", "2a", 0.1917, 0.176, 0.598], ["C", "2a", 0.2244, 0.426, 0.7275], ["C", "2a", 0.2456, 0.9705, 0.6024], ["C", "2a", 0.2568, 0.4945, 0.1205], ["C", "2a", 0.2773, 0.4735, 0.8562], ["C", "2a", 0.3345, 0.312, 0.5544], ["C", "2a", 0.3822, 0.4498, 0.655], ["H", "2a", 0.0699, 0.191, 0.5495], ["H", "2a", 0.1342, 0.008, 0.8838], ["H", "2a", 0.1422, 0.8782, 0.303], ["H", "2a", 0.1574, 0.9, 0.642], ["H", "2a", 0.1895, 0.0952, 0.3021], ["H", "2a", 0.2293, 0.4957, 0.1969], ["H", "2a", 0.2381, 0.922, 0.5233], ["H", "2a", 0.32, 0.0155, 0.0806], ["H", "2a", 0.3352, 0.4211, 0.4083], ["H", "2a", 0.3456, 0.5923, 0.8638], ["H", "2a", 0.3581, 0.3751, 0.8938], ["H", "2a", 0.3872, 0.5789, 0.6266], ["H", "2a", 0.4328, 0.9677, 0.7306], ["H", "2a", 0.4469, 0.2416, 0.541], ["H", "2a", 0.4982, 0.9185, 0.2998], ["O", "2a", 0.073, 0.5425, 0.6784], ["O", "2a", 0.1762, 0.2335, 0.7163], ["O", "2a", 0.2535, 0.3992, 0.4494], ["O", "2a", 0.4225, 0.4943, 0.1092], ["O", "2a", 0.4297, 0.941, 0.6613], ["N", "2a", 0.1099, 0.4891, 0.913]]}}, "measured": ["Measured at an unlisted temperature: a = 7.206 Å, b = 7.055 Å, c = 11.552 Å and β = 97.86° (Tong et al., Organic letters, 2010; COD 1502925). The relaxed volume is 6.4% smaller. In the measured cell, the relaxed fractional coordinates put every atom but H within 0.20 Å of its measured place, and every H within 0.33 Å. A measured place of H is often rough, above all where it was found with X-rays, which hardly see H and put it too near the atom that it is bonded to."], "notes_on_the_results": {"notes": ["DFT reaches this structure both by itself and after a learned potential has taken the relaxation's first steps. No distortion of lower symmetry was looked for, except any that an order of spins or orbitals brings, so the crystal may be unstable against one.", "Its volume ends 6% smaller than in the measured structure from which it began. The calculation leaves out thermal and zero-point expansion.", "The strongest bonds, judged by their lengths, form separate C₁₂H₁₅O₅N groups, and the shortest contact between those is H–O at 1.75 Å. Between atoms other than H it is O–O at 2.67 Å.", "No moments survive from a start with parallel spins.", "The band gap is indirect, from the zone-boundary point k = (0.5, 0, −0.5) to Γ. The least direct gap lies at the zone-boundary point k = (0.5, 0, −0.5). Here k is in the reciprocal axes of the conventional cell."]}, "run_times": {"relaxation_and_ground_state": ["The learned potential PET-MAD, first guess at the structure, which DFT may not use (66 atoms): 83 s on 4 vCPUs (AMD EPYC).", "r²SCAN+rVV10 single point, 2 runs (66 atoms, 18 k-points, spin-polarised): 17 to 18 s each on 16 vCPUs (AMD EPYC).", "r²SCAN+rVV10 relaxation, 4 runs (66 atoms): from 17 s (12 k-points, 6 steps) to 41 s (90 k-points, 2 steps) on 16 vCPUs, summing to 1.9 min.", "r²SCAN+rVV10 single point with band energies, 3 runs (66 atoms, 18 k-points): from 12 s (bands at 11 k-points) to 35 s (bands at 69 k-points) on 16 vCPUs (AMD EPYC), summing to 64 s.", "Together these used 63 vCPU-minutes."]}}